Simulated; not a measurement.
{"property": "formation energy and charge levels of a defect in a 2D semiconductor or insulator", "host": "monolayer WS₂ (2H) under 2% biaxial compression", "formula": "WS2", "defect": "an interstitial of Ti inside the layer", "symbol": "Ti_i", "series": ["Interstitials in monolayer WS₂ under 2% biaxial compression, with what is put in changing", "Ti_i in monolayer WS₂, with the biaxial strain changing"], "method": "Plane-wave PAW DFT in our DFT code, on a free-standing monolayer that repeats only in its plane, with no symmetry and no vibrations. r²SCAN+rVV10 made 79 rough relaxations in a cell of 48 sites at one k-point, from different sites, remade bonds, random moves and net spins, and from the lowest neutral shapes among 120 relaxations in a learned potential. The search had no starts from the learned potential PET-MAD. In 3,051 other cases its starts gave a neutral form over 0.1 eV (4% of a typical gap) below the other first starts' in 1.0%, and such a form of another defect in 2.4%. That test covered only neutral states. r²SCAN+rVV10 relaxed the lowest few at each charge in the main cell of 108 sites at Γ, and HSE06, which has no dispersion here, relaxed the lowest few of those, and each charge's shape at the next. r²SCAN+rVV10 also tried HSE06's lowest. rev-vdW-DF2 relaxed only r²SCAN+rVV10's lowest, or failing that HSE06's. Each of these three functionals has its own lattice, which is strained and held. Forces were brought under 0.025 eV/Å. The charges from −2 to +2 were tried. The screened hybrid is a single point on HSE06's structure. It is r²SCAN with a share of exact exchange that follows the sheet's calculated screening, from 7% at short range to 100% at long range. Spin–orbit coupling is only in the values that name it, which are single points with any moment along the normal. Each listed charge's lowest state in the main cell was tested by our DFT code's search for lower electronic states. A charged cell is corrected to a lone defect by our own form of the dielectric-slab correction (after Komsa and others, Phys. Rev. X 4, 031044), with r²SCAN+rVV10's static polarisabilities and the far atoms' potentials.", "lab_check_and_known_error": "This kind missed its lab check for levels, sites and ionisation energies, and passed it for the type of doping. The levels were measured by tunnelling in Mo and W dichalcogenides on substrates, while these sheets are free, and are themselves uncertain by 0.1 to 0.35 eV. With spin–orbit shifts added, HSE06's one-electron levels missed 21 measured depths by 0.30 eV on average (14% of the gap, against a mark of 10%), mostly by being shallower, and ordered 87% of clearly different pairs rightly. Its charge transition levels missed 12 by 0.29 eV (15%), the screened hybrid's by 0.27 (14%), and both ordered only 55% rightly. HSE06 had the measured type of doping in 24 of 26 cases, and the site, shape or spin in 10 of 14, some of them measured on thicker crystals, and two hosts' ionisation energies missed by 3% on average. Before doubtful measurements were set aside those were 25 of 29, 10 of 15 and, for three hosts, 6%. No formation energy was checked against a measurement. In r²SCAN+rVV10, and mostly in Mo and W dichalcogenides, a cell about twice as large moved formation energies and levels by 0.02 eV on average (under 1% of the mean energy or gap), though a shallow carrier's can move by 0.2. In that functional VASP repeated 49 formation energies to 0.02 eV on average (0.7% of their mean size), and 99 levels to under 0.01 eV (0.3% of the gap). In 59 cases from across this kind, a search with three times the starts found an HSE06 state that was over 0.1 eV lower (4% of a typical gap) at 10 of 195 charges, by up to 0.85 eV, though at none in a Mo or W dichalcogenide.", "definitions": "A defect counts as named while its guests stay near their sites and no other atom leaves its own by most of a bond. Other defects of the same atoms, such as swaps, weren't searched in full. Charge transition levels are thermodynamic, between the lowest shapes and spins found at each charge, and include the weakly screened energy of charging a sheet in vacuum. Of the band gaps, only the screened hybrid's and G₀W₀'s have that energy too, so a level just beyond another method's edge (a negative depth) can be inside a free sheet's gap. The screened hybrid's depths can be a few tenths of an eV too large, as its gap is mostly wider than G₀W₀'s and lacks spin–orbit coupling. A substrate or a dielectric would narrow the gap, and make donors and acceptors shallower. A carrier spreads over the cell if its mean weight on the outer half of the atoms is over 60% of that on all. A charge that is only such a carrier isn't counted, and a method that doesn't hold a charge has no value for its levels. A defect that is positive at mid-gap acts as a donor, and one that is negative as an acceptor, while a neutral one may still be a deep trap. There two charges are given where a level lies within 0.1 eV, and a neutral defect's spread carrier counts as given up. The screening length is 2π times the in-plane polarisability. One-electron levels are Kohn–Sham eigenvalues above that method's valence band, aligned by the far atoms with no charge correction. They're among the ten bands on either side of the last filled one, less those that spread over the cell. Without spin or spin–orbit coupling each holds two electrons. HSE06's solid reservoirs have r²SCAN+rVV10's cells, which are scaled to its own minimum unless they hold layers, chains or molecules. In a limit that is rich in one of the host's elements, the monolayer sets the other's, and no further compound is considered. A method in which the monolayer is unstable against its elements has no such limits. Heights count from the bent sheet, and nearest atoms are in Å from the defect's middle, with z along the normal. Moments are Hirshfeld's. A small v is a vacancy.", "notes": ["In HSE06 and r²SCAN+rVV10 neutral Ti_i is metastable, since the same atoms are lower as another defect, which is described at the end. No barrier between them was calculated, and no other neutral value is of that form.", "Ti_i(+1) is counted, in r²SCAN+rVV10 and the runs that start from it, with a net spin of 1 μB.", "At the charge +2 the atoms ended in HSE06 as another defect than when neutral, or didn't settle, so the levels and the stable charges leave it out.", "In the screened hybrid the charge -2 is stable over less than 0.15 eV, which is within the method's error."], "host_values": {"lattice_constants_Å": {"HSE06": [3.096], "r²SCAN+rVV10": [3.107], "rev-vdW-DF2": [3.11]}, "bonds_in_HSE06_Å": {"W–S": [2.39]}, "band_gap_eV": {"HSE06": 2.55, "screened hybrid": 3.12, "r²SCAN+rVV10": 2.11, "rev-vdW-DF2": 1.87, "r²SCAN+rVV10 with spin–orbit coupling": 1.76}, "valence_band_from_the_vacuum_eV": {"HSE06": -6.03, "screened hybrid": -6.36, "r²SCAN+rVV10": -5.87, "rev-vdW-DF2": -5.84, "r²SCAN+rVV10 with spin–orbit coupling": -5.65}, "static_screening_length_in_r²SCAN+rVV10_Å": 36.9, "formation_energy_eV_per_formula_unit": {"HSE06": -2.7, "r²SCAN+rVV10": -2.5, "rev-vdW-DF2": -2.45}}, "formation_energy_when_neutral_eV": {"caution": "Some of these results are doubtful; see the notes after them.", "from hcp Ti": {"HSE06": 4.8, "r²SCAN+rVV10": 4.76, "rev-vdW-DF2": 4.69}, "notes_on_the_results": {"caution": ["At the charge 0 the same atoms were 2.8 eV lower as another defect, in HSE06, which isn't counted."]}}, "energy_released_as_the_free_neutral_atom_joins_the_sheet_eV": {"HSE06": -0.71, "r²SCAN+rVV10": 0.12, "rev-vdW-DF2": 0.72}, "charge_with_the_Fermi_level_at_mid_gap": {"HSE06": "0", "screened hybrid": "0", "r²SCAN+rVV10": "0", "rev-vdW-DF2": "0"}, "charges_stable_within_the_gap": {"HSE06": [1, 0, -1], "screened hybrid": [1, 0, -1, -2]}, "charge_transition_levels": [{"transition": "(+1/0)", "caution": "Some of these results are doubtful; see the notes after them.", "from_the_vacuum_eV": {"HSE06": -5.85, "screened hybrid": -5.84, "r²SCAN+rVV10": -5.58, "rev-vdW-DF2": -5.58, "r²SCAN+rVV10 with spin–orbit coupling": -5.53}, "above_the_valence_band_eV": {"HSE06": 0.18, "screened hybrid": 0.52, "r²SCAN+rVV10": 0.29, "rev-vdW-DF2": 0.27, "r²SCAN+rVV10 with spin–orbit coupling": 0.12}, "below_the_conduction_band_eV": {"HSE06": 2.37, "screened hybrid": 2.61, "r²SCAN+rVV10": 1.82, "rev-vdW-DF2": 1.61, "r²SCAN+rVV10 with spin–orbit coupling": 1.64}, "notes_on_the_results": {"caution": ["At the charge +1, r²SCAN+rVV10 has another shape or spin than HSE06, and rev-vdW-DF2 starts from that. At the charge +1 the same atoms were 2.9 eV lower as another defect, in HSE06, which isn't counted. At the charge 0 the same atoms were 2.8 eV lower as another defect, in HSE06, which isn't counted."]}}, {"transition": "(0/-1)", "caution": "Some of these results are doubtful; see the notes after them.", "from_the_vacuum_eV": {"HSE06": -4.25, "screened hybrid": -4.29, "r²SCAN+rVV10": -4.32, "rev-vdW-DF2": -4.48, "r²SCAN+rVV10 with spin–orbit coupling": -4.31}, "above_the_valence_band_eV": {"HSE06": 1.78, "screened hybrid": 2.07, "r²SCAN+rVV10": 1.55, "rev-vdW-DF2": 1.37, "r²SCAN+rVV10 with spin–orbit coupling": 1.34}, "below_the_conduction_band_eV": {"HSE06": 0.77, "screened hybrid": 1.05, "r²SCAN+rVV10": 0.56, "rev-vdW-DF2": 0.51, "r²SCAN+rVV10 with spin–orbit coupling": 0.42}, "notes_on_the_results": {"caution": ["At the charge 0 the same atoms were 2.8 eV lower as another defect, in HSE06, which isn't counted."]}}, {"transition": "(-1/-2)", "from_the_vacuum_eV": {"HSE06": -3.21, "screened hybrid": -3.26, "r²SCAN+rVV10": -3.31, "rev-vdW-DF2": -3.46, "r²SCAN+rVV10 with spin–orbit coupling": -3.3}, "above_the_valence_band_eV": {"HSE06": 2.83, "screened hybrid": 3.1, "r²SCAN+rVV10": 2.56, "rev-vdW-DF2": 2.39, "r²SCAN+rVV10 with spin–orbit coupling": 2.35}, "below_the_conduction_band_eV": {"HSE06": -0.27, "screened hybrid": 0.02, "r²SCAN+rVV10": -0.45, "rev-vdW-DF2": -0.51, "r²SCAN+rVV10 with spin–orbit coupling": -0.59}}], "agreement_of_the_methods": "HSE06, r²SCAN+rVV10 and rev-vdW-DF2 agree on the sign of the formation energy from the elements, and span 0.11 eV, or 2% of the largest. HSE06, screened hybrid, r²SCAN+rVV10 and rev-vdW-DF2 agree on its charge at mid-gap. From the vacuum, the 4 functionals' (+1/0) levels span 0.27 eV, or 11% of HSE06's gap. From the vacuum, the 4 functionals' (0/-1) levels span 0.23 eV, or 9% of HSE06's gap. From the vacuum, the 4 functionals' (-1/-2) levels span 0.25 eV, or 10% of HSE06's gap.", "states": [{"charge": 1, "method": "HSE06", "net_spin_μB": 3, "structure": "One W lies 1.14 Å along the normal from a site of W, with 3 S at 2.24 Å, 1 Ti at 2.42 Å and 6 W at 3.33 Å. From it, that site's other neighbours are 3 S at 3.67 Å. One Ti lies 1.28 Å along the normal from a site of W, with 3 S at 2.23 Å and 7 W at 2.42 and 3.38 (×6) Å.", "largest_moments_μB": ["W 1.07", "W 0.18", "W 0.18", "W 0.18", "W 0.18", "W 0.18", "W 0.18"], "Bader_charges_e": ["W +0.82", "Ti +1.55"], "one_electron_levels_in_the_gap_eV": {"HSE06": ["0.05: up, filled, 55% on W, 41% on S", "0.36 (×2): up, filled, 66% on W, 30% on S", "2.37 (×2): up, empty, 42% on W, 36% on S, 22% on Ti", "2.49 (×2): up, empty, 49% on W, 43% on S, 8% on Ti", "0.77: down, empty, 54% on W, 39% on S, 6% on Ti", "1.50 (×2): down, empty, 56% on W, 30% on S, 14% on Ti"], "r²SCAN+rVV10 with spin–orbit coupling": ["0.26: filled", "0.54: empty", "0.67: empty", "0.77: empty", "1.65: empty", "1.73: empty"]}, "charge_correction_eV": 0.84, "nearest_atoms": ["W 0.00 0.00 -1.13", "Ti 0.00 0.00 1.29", "S 0.00 2.17 1.83", "S 1.88 -1.08 1.83", "S -1.88 -1.08 1.83", "S 0.00 2.14 -1.78", "S 1.85 -1.07 -1.78", "S -1.85 -1.07 -1.78", "W 1.59 -2.69 0.01", "W -1.59 -2.69 0.01", "W -1.54 2.72 0.01", "W 3.13 -0.03 0.01", "W 1.54 2.72 0.01", "W -3.13 -0.03 0.01", "S 3.10 1.79 1.57", "S -3.10 1.79 1.57", "S 0.00 -3.58 1.57", "S 3.10 1.79 -1.55", "S -3.10 1.79 -1.55", "S 0.00 -3.58 -1.55"]}, {"charge": 0, "method": "HSE06", "net_spin_μB": 2, "structure": "One Ti lies 1.44 Å from the sheet's middle plane, in line with a site of W along the normal, with 3 S at 2.24 Å and 7 W at 2.38 and 3.40 (×6) Å. Of the host's atoms, these have drawn apart: S–W from 2.39 to 3.62 Å (×3).", "largest_moments_μB": ["W 0.94", "Ti 0.09", "W 0.07", "W 0.07", "W 0.07", "W 0.07", "W 0.07"], "Bader_charges_e": ["Ti +1.54"], "one_electron_levels_in_the_gap_eV": {"HSE06": ["0.25: up, filled, 54% on W, 42% on S", "0.61 (×2): up, filled, 64% on W, 31% on S, 5% on Ti", "0.36: down, filled, 54% on W, 41% on S", "1.67 (×2): down, empty, 55% on W, 32% on S, 13% on Ti"], "r²SCAN+rVV10 with spin–orbit coupling": ["0.13: filled", "0.21: filled", "0.37: filled", "0.53: filled", "1.00: empty", "1.04: empty"]}, "nearest_atoms": ["Ti 0.00 0.00 1.40", "S 0.00 2.18 1.90", "S 1.89 -1.09 1.90", "S -1.89 -1.09 1.90", "W 0.00 0.00 -0.98", "W -1.53 2.70 0.03", "W 3.11 -0.03 0.03", "W 1.53 2.70 0.03", "W -3.11 -0.03 0.03", "W 1.58 -2.68 0.03", "W -1.58 -2.68 0.03", "S 3.10 1.79 1.58", "S -3.10 1.79 1.58", "S 0.00 -3.58 1.58"]}, {"charge": -1, "method": "HSE06", "net_spin_μB": 1, "structure": "One W lies 1.04 Å along the normal and 0.10 Å sideways from a site of W, with 3 S at 2.25 Å, 1 Ti at 2.32 Å and 6 W at 3.19 (×2), 3.30 (×2) and 3.34 (×2) Å. From it, that site's other neighbours are 3 S at 3.60 and 3.65 (×2) Å. One Ti lies 1.28 Å along the normal and 0.12 Å sideways from a site of W, with 3 S at 2.25 (×2) and 2.27 Å and 7 W at 2.32, 3.27 (×2), 3.38 (×2) and 3.44 (×2) Å.", "largest_moments_μB": ["W 0.50", "W 0.09", "W 0.09"], "Bader_charges_e": ["W +0.77", "Ti +1.49"], "one_electron_levels_in_the_gap_eV": {"HSE06": ["0.49: up, filled, 54% on W, 43% on S", "0.95 (×2): up, filled, 62% on W, 31% on S, 8% on Ti", "0.54: down, filled, 53% on W, 42% on S, 5% on Ti", "1.08: down, filled, 58% on W, 31% on S, 10% on Ti", "1.92: down, empty, 56% on W, 32% on S, 12% on Ti"], "r²SCAN+rVV10 with spin–orbit coupling": ["0.34: filled", "0.38: filled", "0.70: filled", "0.81: filled", "0.85: filled", "1.24: empty"]}, "charge_correction_eV": 0.82, "nearest_atoms": ["W -0.01 0.00 -1.01", "Ti 0.01 0.00 1.31", "S -0.12 2.16 1.92", "S -0.12 2.09 -1.81", "S 1.81 -1.19 1.92", "S 1.75 -1.15 -1.81", "S -1.85 -1.07 -1.77", "S -1.90 -1.10 1.85", "W -3.18 -0.06 0.02", "W -1.64 -2.72 0.02", "W 3.01 -0.16 0.02", "W 1.37 2.69 0.02", "W -1.64 2.67 0.03", "W 1.49 -2.75 0.03", "S 2.95 1.70 1.56", "S 2.95 1.71 -1.52", "S -0.08 -3.64 1.58", "S -3.20 1.75 1.58", "S -0.08 -3.63 -1.54", "S -3.19 1.75 -1.54"]}, {"charge": -2, "method": "HSE06", "net_spin_μB": 0, "structure": "One W lies 1.03 Å along the normal from a site of W, with 3 S at 2.25 Å, 1 Ti at 2.27 Å and 6 W at 3.27 Å. From it, that site's other neighbours are 3 S at 3.63 Å. One Ti lies 1.24 Å along the normal from a site of W, with 3 S at 2.27 Å and 7 W at 2.27 and 3.34 (×6) Å.", "Bader_charges_e": ["W +0.69", "Ti +1.44"], "one_electron_levels_in_the_gap_eV": {"HSE06": ["0.04: filled, 51% on W, 49% on S", "0.41: filled, 51% on W, 36% on Ti, 13% on S", "0.71: filled, 52% on W, 44% on S", "1.35 (×2): filled, 59% on W, 31% on S, 10% on Ti"], "r²SCAN+rVV10 with spin–orbit coupling": ["0.33 (×2): filled", "0.53 (×2): filled", "1.04 (×2): filled", "1.11 (×2): filled"]}, "charge_correction_eV": 3.32, "nearest_atoms": ["W 0.00 0.00 -1.01", "Ti 0.00 0.00 1.26", "S 0.00 2.11 -1.80", "S 1.83 -1.06 -1.80", "S -1.83 -1.06 -1.80", "S 0.00 2.17 1.90", "S 1.88 -1.09 1.90", "S -1.88 -1.09 1.90", "W 3.10 -0.06 0.02", "W -3.10 -0.06 0.02", "W -1.60 -2.66 0.02", "W -1.50 2.72 0.02", "W 1.60 -2.66 0.02", "W 1.50 2.72 0.02", "S 3.08 1.77 1.57", "S -3.08 1.77 1.57", "S 0.00 -3.55 1.57", "S 3.08 1.77 -1.54", "S -3.08 1.78 -1.54", "S 0.00 -3.56 -1.54"]}], "lowest_neutral_shapes_of_the_search": [{"method": "r²SCAN+rVV10, roughly, in the small cell", "above_the_lowest_eV": 0.0, "net_spin_μB": 2, "structure": "One W lies 1.09 Å along the normal from a site of W, with 3 S at 2.24 Å, 1 Ti at 2.38 Å and 6 W at 3.30 Å. From it, that site's other neighbours are 3 S at 3.67 Å. One Ti lies 1.28 Å along the normal from a site of W, with 3 S at 2.24 Å and 7 W at 2.38 and 3.36 (×6) Å."}, {"method": "r²SCAN+rVV10, roughly, in the small cell", "above_the_lowest_eV": 0.09, "net_spin_μB": 0, "structure": "One W lies 1.14 Å along the normal and 0.18 Å sideways from a site of W, with 3 S at 2.23 (×2) and 2.25 Å, 1 Ti at 2.37 Å and 6 W at 3.17 (×2), 3.34 (×2) and 3.43 (×2) Å. From it, that site's other neighbours are 3 S at 3.68 and 3.72 (×2) Å. One Ti lies 1.23 Å along the normal and 0.17 Å sideways from a site of W, with 3 S at 2.24 (×2) and 2.27 Å and 7 W at 2.37, 3.23 (×2), 3.37 (×2) and 3.45 (×2) Å."}, {"method": "r²SCAN+rVV10, roughly, in the small cell", "above_the_lowest_eV": 2.33, "net_spin_μB": 0, "structure": "One Ti lies in the sheet's middle plane, in a hollow, with 6 W at 2.26 (×3) and 3.62 (×3) Å and 6 S at 2.39 Å. Of the host's atoms, these have drawn together: W–W from 3.11 to 2.73 Å (×2) and W–W from 3.11 to 2.75 Å (×4)."}], "the_same_neutral_atoms_as_another_defect": {"lower_by_eV": {"HSE06": 2.76, "r²SCAN+rVV10": 2.72}, "method": "HSE06", "net_spin_μB": 0, "structure": "One S lies 2.25 Å outwards and 0.52 Å sideways from a site of S, with 1 Ti at 2.08 Å. From it, that site's other neighbours are 3 W at 4.00 and 4.42 (×2) Å. One Ti lies 0.62 Å outwards and 0.77 Å sideways from a site of S, with 3 S at 2.08 and 2.49 (×2) Å and 4 W at 2.75 (×2), 3.28 and 3.54 Å."}, "run_times": ["r²SCAN+rVV10 single point in our DFT code (48 atoms): 15 s on 4 vCPUs (AMD EPYC).", "r²SCAN+rVV10 rough relaxations of the search, up to eight in turn, in our DFT code, 17 runs (49 atoms): 60 to 2,086 s each on 4 vCPUs (AMD EPYC 9755).", "relaxations with a learned potential, and not DFT (49 atoms): 3 s on one shared H100.", "r²SCAN+rVV10 single point in our DFT code, 7 runs (108 to 109 atoms): 39 to 169 s each on 16 vCPUs (AMD EPYC 9755, Intel Xeon).", "r²SCAN+rVV10 relaxation in our DFT code, 9 runs (109 atoms): 90 to 325 s each on 16 vCPUs (AMD EPYC 9755).", "HSE06 single point in our DFT code (108 atoms): 9 s on one H200.", "HSE06 relaxation in our DFT code, 13 runs (109 atoms): 11 to 43 s each on one H100.", "r²SCAN+rVV10 search for a lower electronic state in our DFT code, 7 runs (109 atoms): 336 to 1,908 s each on 16 vCPUs (AMD EPYC 9755).", "HSE06 search for a lower electronic state in our DFT code, 6 runs (109 atoms): 31 to 63 s each on one H100.", "screened hybrid single point in our DFT code (108 atoms): 482 s on 16 vCPUs (AMD EPYC).", "screened hybrid single point with a search for a lower electronic state in our DFT code, 5 runs (109 atoms): 33 to 112 s each on one H100.", "rev-vdW-DF2 single point in our DFT code (108 atoms): 51 s on 16 vCPUs (AMD EPYC 9755).", "rev-vdW-DF2 relaxation with a search for a lower electronic state in our DFT code, 5 runs (109 atoms): 95 to 430 s each on 16 vCPUs (AMD EPYC 9755).", "r²SCAN+rVV10 spin–orbit single point in our DFT code (108 atoms): 10 s on one H100.", "r²SCAN+rVV10 spin–orbit single point with a search for a lower electronic state in our DFT code, 5 runs (109 atoms): 16 to 59 s each on one H100."]}